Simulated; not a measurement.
{"formula": "La3GaSe6", "space_group": "Cmc2_1", "property": "spin–orbit splittings at the band edges", "method": {"name": "r²SCAN with spin–orbit coupling", "program": "dft", "known_error": "In our tests on 11 semiconductors with no atom heavier than tellurium, r²SCAN's split-off energies were typically 5% under the measured ones (in Carrier and Wei, arXiv:cond-mat/0403409), while its gaps are usually too narrow, and its spin splittings have had only one test against measurement (Sakano et al., arXiv:1205.3005)."}, "notes": ["The bands, and so the gap, were made self-consistent with spin–orbit coupling, with no atom moved.", "Coordinates of k are in the reciprocal axes of the conventional cell.", "The remaining notes are on the crystal's structure and ground state.", "The gap in r²SCAN+rVV10 is typically 20 to 30% too narrow, by our tests."], "values": {"r²SCAN_gap_without_the_coupling_eV": 2.1, "r²SCAN_gap_with_the_coupling_eV": 2.07, "valence_top_at": "near k = (0, 0.83, 0)", "conduction_bottom_at": "near k = (0, 0, 0.37)", "valence_spin_splitting_meV": 11, "valence_spin_splitting_coefficient_α_eV_Å": 0.09, "conduction_spin_splitting_meV": 0}, "structure": {"cell": {"a": 11.634, "b": 14.393, "c": 6.98}, "sites": [["La", "4a", 0, 0.102, 0], ["La", "8b", 0.184, 0.4004, 0.0861], ["Ga", "4a", 0, 0.3017, 0.6293], ["Se", "4a", 0, 0.282, 0.2876], ["Se", "4a", 0, 0.459, 0.7649], ["Se", "8b", 0.1611, 0.0278, 0.2933], ["Se", "8b", 0.1643, 0.2379, 0.794]], "relaxed_in": "r²SCAN+rVV10", "starting_structure": "a calculated one from the Open Quantum Materials Database"}, "ground_state": {"method": "r²SCAN+rVV10", "program": "dft", "energy_above_hull_meV_per_atom": 20, "magnetic_order": "none"}, "notes_on_the_results": {"notes": ["Without the coupling, neither edge is a threefold level that lies clear of the other bands, so no split-off energy is given.", "Spins at the valence edge: the band's two branches lie 11 meV apart. The edge lies 0.073 Å⁻¹ from the zone-boundary point k = (0, 1, 0), where time reversal makes them meet, and 4.2 meV higher than the band there. Near that point they part by 2αk, with a linear coefficient α of 0.09 eV Å along [0 1 0], 0.05 along [1 0 0], and next to nothing at right angles to both. The spins circle round the point at right angles to k, in Rashba's pattern. Their component along any one axis makes up at most 73% of their squared length, with each direction of k weighted by its splitting squared. Rashba's pattern makes up 94% of the spins' squared length, with the same weights.", "Spins at the conduction edge: the band's two branches lie within 1 meV of each other. The edge lies 0.113 Å⁻¹ from the zone-boundary point k = (0, 0, 0.5), where time reversal makes them meet, and 90 meV lower than the band there. That is more than the splitting, so the edge has been moved by something else, and no linear coefficient describes it."]}, "run_times": {"this_property": ["r²SCAN single point, 2 runs (20 atoms): 21 s (16 k-points) and 46 s (64 k-points) on 4 vCPUs (AMD EPYC).", "r²SCAN single point with band energies, 2 runs (20 atoms, 16 k-points): 19 s (bands at 33 k-points) and 33 s (bands at 46 k-points) on 16 vCPUs (AMD EPYC).", "r²SCAN+SOC single point with band energies (20 atoms, 16 k-points, with a search for the band edges over many further k-points): 3.4 min on 16 vCPUs (AMD EPYC).", "Together these used 73 vCPU-minutes."]}}